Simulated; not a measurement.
{"formula": "Mg2Ni21P6", "space_group": "Fm-3m", "property": "electric field gradients and quadrupole couplings", "method": {"name": "r²SCAN", "program": "our DFT code", "known_error": "In our tests on 74 crystals, 83 quadrupole couplings of various elements lay typically 10% from the measured ones, and within 25% four times in five, though small ones can be far off."}, "notes": ["The gradients are for atoms at rest. Vzz is the tensor's principal value of largest size. A coupling is the size of eQVzz/h, for the isotope's tabulated quadrupole moment Q (Stone, IAEA, INDC(NDS)-0833, 2021). A site's number counts its element's sites in the structure's order."], "caution": "Some of these results are doubtful; see the notes after them.", "structure": {"cell": {"a": 10.952}, "sites": [["Mg", "8c", 0.25, 0.25, 0.25], ["Ni", "4a", 0, 0, 0], ["Ni", "32f", 0.3844, 0.3844, 0.3844], ["Ni", "48h", 0, 0.1743, 0.1743], ["P", "24e", 0.2629, 0, 0]], "relaxed_in": "r²SCAN", "starting_structure": "a calculated one from the Alexandria database"}, "values": {"sites": {"Mg": {"Vzz_1e21_V_per_m2": 0.0}, "Ni1": {"Vzz_1e21_V_per_m2": 0.0}, "Ni2": {"Vzz_1e21_V_per_m2": -2.64, "asymmetry": 0.0, "Vzz_axis": "along ⟨111⟩", "isotope": "61Ni", "quadrupole_coupling_size_MHz": 10.4, "highest_NQR_line_MHz": 5.18}, "Ni3": {"Vzz_1e21_V_per_m2": 4.7, "asymmetry": 0.37, "Vzz_axis": "along ⟨110⟩", "isotope": "61Ni", "quadrupole_coupling_size_MHz": 18.4, "highest_NQR_line_MHz": 9.41}, "P": {"Vzz_1e21_V_per_m2": 1.89, "asymmetry": 0.0}}}, "ground_state": {"method": "r²SCAN", "program": "our DFT code", "energy_above_hull_meV_per_atom": 14, "magnetic_order": "none"}, "notes_on_the_results": {"notes": ["By Löwdin's projections, Ni2's d orbitals hold 8.95 electrons, and dxy + dx²−y² − (dxz + dyz)/2 − dz² is −0.22, with z along the axis of Vzz; Ni3's d orbitals hold 8.95 electrons, and dxy + dx²−y² − (dxz + dyz)/2 − dz² is +0.23, with z along the axis of Vzz. These counts move charge from anions to cations, so they compare only between sites with like neighbours, and to about 0.03 electron. A positive imbalance makes Vzz more positive, but uneven p orbitals, which aren't counted, often outweigh it.", "The gradient at Ni2 and Ni3 is less sure than the known error says. In our repeats of gradients over 0.3 × 10²¹ V/m² that passed our other checks, our DFT code's and VASP's sizes differed by over a quarter at 17 of 48 sites of Ni and 12 of 44 of Ir, against 4% of all others.", "At P, a coarser mesh of k-points may change the gradient by up to a quarter, or by 0.04 × 10²¹ V/m² where it is small."]}, "run_times": {"this_property": ["Our DFT code, r²SCAN single point with electric field gradients (29 atoms, 7×7×7 k-mesh): 24 s on 16 vCPUs (Intel Xeon).", "Our DFT code, r²SCAN single point with electric field gradients (29 atoms, 6×6×6 k-mesh): 25 s on 4 vCPUs (AMD EPYC).", "Our DFT code, r²SCAN single point (29 atoms, 7×7×7 k-mesh): 29 s on 16 vCPUs (Intel Xeon).", "Together these used 16 vCPU-minutes."]}}